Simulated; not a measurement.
{"formula": "Y2NiZn3", "space_group": "Pmm2", "property": "electric field gradients and quadrupole couplings", "method": {"name": "r²SCAN", "program": "our DFT code", "known_error": "In our tests on 74 crystals, 83 quadrupole couplings of various elements lay typically 10% from the measured ones, and within 25% four times in five, though small ones can be far off."}, "notes": ["The gradients are for atoms at rest. Vzz is the tensor's principal value of largest size. A coupling is the size of eQVzz/h, for the isotope's tabulated quadrupole moment Q (Stone, IAEA, INDC(NDS)-0833, 2021). A site's number counts its element's sites in the structure's order.", "The gradient at Ni is less sure than the known error says. In our repeats of gradients over 0.3 × 10²¹ V/m² that passed our other checks, our DFT code's and VASP's sizes differed by over a quarter at 17 of 48 sites of Ni and 12 of 44 of Ir, against 4% of all others."], "caution": "Some of these results are doubtful; see the notes after them.", "values": {"sites": {"Y1": {"Vzz_1e21_V_per_m2": -4.19, "asymmetry": 0.15}, "Y2": {"Vzz_1e21_V_per_m2": -4.52, "asymmetry": 0.39}, "Ni": {"Vzz_1e21_V_per_m2": 5.4, "asymmetry": 0.07, "isotope": "61Ni", "quadrupole_coupling_size_MHz": 21.1, "highest_NQR_line_MHz": 10.6}, "Zn1": {"Vzz_1e21_V_per_m2": 8.46, "asymmetry": 0.16, "Vzz_axis": "along a", "isotope": "67Zn", "quadrupole_coupling_size_MHz": 25.0, "highest_NQR_line_MHz": 7.45}, "Zn2": {"Vzz_1e21_V_per_m2": 8.03, "asymmetry": 0.39, "Vzz_axis": "along a", "isotope": "67Zn", "quadrupole_coupling_size_MHz": 23.7, "highest_NQR_line_MHz": 6.91}, "Zn3": {"Vzz_1e21_V_per_m2": 6.82, "asymmetry": 0.12, "Vzz_axis": "along a", "isotope": "67Zn", "quadrupole_coupling_size_MHz": 20.1, "highest_NQR_line_MHz": 6.02}}}, "structure": {"cell": {"a": 3.601, "b": 4.301, "c": 7.452}, "sites": [["Y", "1a", 0, 0, 0], ["Y", "1b", 0, 0.5, 0.4616], ["Ni", "1c", 0.5, 0, 0.3106], ["Zn", "1c", 0.5, 0, 0.6413], ["Zn", "1d", 0.5, 0.5, 0.1465], ["Zn", "1d", 0.5, 0.5, 0.8094]], "relaxed_in": "r²SCAN", "starting_structure": "a calculated one from the Alexandria database"}, "ground_state": {"method": "r²SCAN", "program": "our DFT code", "energy_above_hull_meV_per_atom": 36, "magnetic_order": "none"}, "notes_on_the_results": {"notes": ["At Y1, Y2 and Ni, a coarser mesh of k-points may change the gradient by up to a quarter, or by 0.04 × 10²¹ V/m² where it is small."]}, "run_times": {"this_property": ["Our DFT code, r²SCAN single point with electric field gradients (6 atoms, 3,328 k-points): 34 s on 16 vCPUs (AMD EPYC).", "Our DFT code, r²SCAN single point with electric field gradients (6 atoms, 1,560 k-points): 67 s on 4 vCPUs (AMD EPYC).", "Together these used 14 vCPU-minutes."]}}